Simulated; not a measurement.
{"formula": "BaZr4(PO4)6", "space_group": "R-3", "property": "electric field gradients and quadrupole couplings", "method": {"name": "r²SCAN", "program": "dft", "known_error": "In our tests on 74 crystals, 83 quadrupole couplings of various elements lay typically 10% from the measured ones, and within 25% four times in five, though small ones can be far off."}, "notes": ["The gradients are for atoms at rest. Vzz is the tensor's principal value of largest size. A coupling is the size of eQVzz/h, for the isotope's tabulated quadrupole moment Q (Stone, IAEA, INDC(NDS)-0833, 2021). A site's number counts its element's sites in the structure's order.", "The remaining notes are on the crystal's structure and ground state.", "The gap in r²SCAN is typically 20 to 30% too narrow, by our tests."], "values": {"sites": {"Ba": {"Vzz_1e21_V_per_m2": -21.9, "asymmetry": 0.0, "isotope": "137Ba", "quadrupole_coupling_size_MHz": 125, "highest_NQR_line_MHz": 62.6}, "Zr1": {"Vzz_1e21_V_per_m2": -4.32, "asymmetry": 0.0, "isotope": "91Zr", "quadrupole_coupling_size_MHz": 18.4, "highest_NQR_line_MHz": 5.51}, "Zr2": {"Vzz_1e21_V_per_m2": 0.93, "asymmetry": 0.0, "isotope": "91Zr", "quadrupole_coupling_size_MHz": 3.94, "highest_NQR_line_MHz": 1.18}, "P": {"Vzz_1e21_V_per_m2": 0.75, "asymmetry": 0.56}, "O1": {"Vzz_1e21_V_per_m2": 9.13, "asymmetry": 0.07, "Vzz_axis": "towards a neighbouring P", "isotope": "17O", "quadrupole_coupling_size_MHz": 5.65, "highest_NQR_line_MHz": 1.69}, "O2": {"Vzz_1e21_V_per_m2": 9.12, "asymmetry": 0.2, "Vzz_axis": "towards a neighbouring P", "isotope": "17O", "quadrupole_coupling_size_MHz": 5.65, "highest_NQR_line_MHz": 1.68}, "O3": {"Vzz_1e21_V_per_m2": 8.9, "asymmetry": 0.21, "Vzz_axis": "towards a neighbouring P", "isotope": "17O", "quadrupole_coupling_size_MHz": 5.51, "highest_NQR_line_MHz": 1.64}, "O4": {"Vzz_1e21_V_per_m2": 9.17, "asymmetry": 0.05, "Vzz_axis": "towards a neighbouring P", "isotope": "17O", "quadrupole_coupling_size_MHz": 5.68, "highest_NQR_line_MHz": 1.7}}}, "structure": {"cell": {"a": 8.672, "c": 24.122}, "sites": [["Ba", "3a", 0, 0, 0], ["Zr", "6c", 0, 0, 0.1509], ["Zr", "6c", 0, 0, 0.3522], ["P", "18f", 0.0048, 0.2884, 0.7483], ["O", "18f", -0.0202, 0.1817, 0.8013], ["O", "18f", -0.0047, 0.813, 0.9073], ["O", "18f", 0.0733, 0.223, 0.7002], ["O", "18f", 0.0574, 0.2194, 0.3989]], "relaxed_in": "r²SCAN", "starting_structure": "a measured one from the Crystallography Open Database"}, "ground_state": {"method": "r²SCAN", "program": "dft", "energy_above_hull_meV_per_atom": 0, "magnetic_order": "none"}, "notes_on_the_results": {"notes": ["By Löwdin's projections, O1's p orbital along the axis of Vzz holds 1.54 electrons, and the two across it 1.77 each on average; O2's p orbital along the axis of Vzz holds 1.55 electrons, and the two across it 1.78 each on average; O4's p orbital along the axis of Vzz holds 1.55 electrons, and the two across it 1.77 each on average. These counts move charge from anions to cations, so they compare only between sites with like neighbours, and to about 0.03 electron. They can explain a change of tens of percent in a gradient, but no smaller one."]}, "run_times": {"this_property": ["r²SCAN single point with electric field gradients (35 atoms, 98 k-points): 12 s on 16 vCPUs (Intel Xeon).", "r²SCAN single point (35 atoms, 98 k-points): 13 s on 16 vCPUs (AMD EPYC).", "Together these used 6.7 vCPU-minutes."]}}